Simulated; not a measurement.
{"material": "Ba₀.₅Pb₀.₅HfO₃/SrSnO₃ on SrSnO₃(001)", "family": "junctions of perovskite oxides", "design": {"substrate": "SrSnO3", "face": "001", "first": "Ba0.5Pb0.5HfO3", "second": "SrSnO3"}, "junction": "Ba₀.₅Pb₀.₅HfO₃/SrSnO₃ on SrSnO₃(001)", "structure": "perovskite", "substrate": "SrSnO₃", "face": "(001)", "method": {"program": "dft", "version": "0.2.0 for most permittivities and relaxations of superlattices", "settings": "PAW at 520 eV. Each layer is relaxed in r²SCAN as a strained bulk crystal. Its band edges are those of a dielectric-dependent hybrid, which is PBE0 with its share of exact exchange set once to the inverse of the layer's electronic permittivity in r²SCAN. r²SCAN adds the shifts from a finer k-mesh and from spin–orbit coupling. The potentials at the atoms of an r²SCAN superlattice line up the two layers, whose middles are held while the interfaces relax, and the barriers are the mean of its two interfaces'."}, "check_against_measurements": {"summary": "The barrier for holes was compared with five measured junctions (Schafranek et al., 2011; Treske et al., 2015; Baniecki et al., 2017; Kim et al., 2019; Hoffmann et al., 2026), which are too few for a verdict. Two of the five are photoemission values that their authors think 0.3 and 0.4 eV too small, and two more junctions were left out since laboratories disagree. Its mean error was 0.58 eV in a value, more than the measured values' mean size of 0.34 eV, and 0.43 eV in a change between two junctions, which beats predicting no change (0.73 eV) only through one of the five. Two barriers calculated as 1.1 eV were measured as 0.16 and 0.30 eV, and one calculated as −0.54 eV as 0.15 eV. HSE06, which hadn't been chosen beforehand, did better on the same five, with 0.37 eV in a value and 0.16 eV in a change. The barrier for electrons did worse than predicting no change, with a mean error of 1.2 eV on six junctions, whose values were derived from valence offsets and gaps, or from tunnelling fits that their authors call underestimates (Kim et al., 2017 and 2019; Cho et al., 2021). Alloys and the gaps are unchecked.", "properties": {"barrier for holes": {"bar": "missed, with too few cases, an error in a change of 0.43 eV, against a bar of 0.35 and 0.73 for predicting no change, and an error in a value of 0.58 eV, against a bar of 0.17", "least_change_taken_as_resolved": "0.75 eV"}}, "failed": {"barrier for electrons": "an error in a change of 0.83 eV, against a bar of 0.13 and 0.27 for predicting no change"}}, "warnings": "An alloy is one small ordered cell, the interfaces are undoped, and the atoms don't vibrate. Whether a layer could be grown, or would relax its strain, separate or take another structure, is untested. Each bulk layer keeps a centre of inversion, so a ferroelectric is calculated unpolarised. The superlattice's free planes can polarise. In five junctions with a titanate, barring their moves in the plane changed the r²SCAN line-up by up to 0.05 eV. Relaxed in the DFT code's r²SCAN, eleven alloys' lattice constants lay from 0.1% below to 0.8% above the interpolated ones, so an alloy's strains can be out by that much. Two B cations in equal amounts are in rock-salt order, whose gap may be far from a random alloy's. The layers share an AO plane at one interface and a BO₂ plane at the other, and the barriers are the mean of the two. Those planes leave no charge even where the cations' valences differ, so any electron gas is left out.", "definitions": "The barrier for electrons is the second layer's conduction edge less the first's, and that for holes is the first's valence edge less the second's. Of the four methods, the last is the result, and the only one that the check against measurements speaks of. The substrate only sets the lattice in the plane. Strain is positive under tension, against a lattice that in an alloy is interpolated linearly between calculated ones.", "barriers_from_the_first_layer_into_the_second_eV": {"r²SCAN": {"electrons": -1.664, "holes": 0.427}, "HSE06": {"electrons": -1.714, "holes": 0.781}, "dielectric-dependent hybrid": {"electrons": -1.58, "holes": 1.073}, "that hybrid with spin–orbit coupling": {"electrons": -0.781, "holes": 1.079}}, "calculated_alignment": "staggered (type II)", "layers": [{"material": "Ba₀.₅Pb₀.₅HfO₃", "is_an_ordered_model_of_an_alloy": true, "strains_along_the_cell_vectors_in_the_plane_percent": [-2.35, -2.35], "principal_strains_in_the_plane_percent": [-2.35, -2.35], "strain_along_the_growth_percent": 2.15, "mean_bonds_A": {"Hf–O": 2.075}, "mean_B_O_B_angles_degrees": {"in the plane": 160.6, "across the plane": 174.4}, "electronic_permittivity_r2scan": 5.07, "share_of_exact_exchange": 0.197, "orbitals_of_the_edges_r2scan": {"valence": {"O 2p": 0.783, "Pb 6s": 0.21}, "conduction": {"O 2s": 0.112, "O 2p": 0.087, "Hf 5s": 0.007, "Hf 6s": 0.008, "Hf 5d": 0.034, "Ba 5s": 0.007, "Ba 6s": 0.051, "Pb 6p": 0.692}}, "gap_eV": {"r²SCAN": 3.868, "HSE06": 4.476, "dielectric-dependent hybrid": 4.783, "that hybrid with spin–orbit coupling": 3.984}, "structure_before_relaxing_A": {"symbols": ["O", "O", "O", "O", "O", "O", "O", "O", "O", "O", "O", "O", "Hf", "Hf", "Hf", "Hf", "Ba", "Pb", "Ba", "Pb"], "cell": [[5.723, 0.0, 0.0], [0.0, 5.723, 0.0], [0.0, 0.0, 8.407338]], "positions": [[1.287675, 1.573825, -0.210201], [4.149175, 1.287675, 0.210201], [1.573825, 4.435325, -0.210201], [4.435325, 4.149175, 0.210201], [0.286126, 0.0, 2.101835], [2.575374, 2.8615, 2.101835], [1.573825, 1.287675, 4.413871], [4.435325, 1.573825, 3.993468], [1.287675, 4.149175, 4.413871], [4.149175, 4.435325, 3.993468], [-0.286126, 0.0, 6.305504], [3.147626, 2.8615, 6.305504], [0.0, 0.0, 0.0], [2.8615, 2.8615, 0.0], [0.0, 0.0, 4.203669], [2.8615, 2.8615, 4.203669], [2.8615, 0.0, 2.101835], [0.0, 2.8615, 2.101835], [2.8615, 0.0, 6.305504], [0.0, 2.8615, 6.305504]]}, "structure_after_relaxing_A": {"symbols": ["O", "O", "O", "O", "O", "O", "O", "O", "O", "O", "O", "O", "Hf", "Hf", "Hf", "Hf", "Ba", "Pb", "Ba", "Pb"], "cell": [[5.723, 0.0, 0.0], [0.0, 5.723, 0.0], [0.0, -0.026208, 8.465847]], "positions": [[1.185531, 1.651018, 8.409419], [4.053193, 1.193155, 0.038532], [1.669807, 4.503637, 8.427315], [4.537469, 4.045774, 0.056428], [0.062221, -0.006552, 2.116462], [2.715183, 2.854948, 2.116462], [1.669807, 1.180051, 4.271455], [4.537469, 1.664122, 4.176496], [1.185531, 4.03267, 4.289352], [4.053193, 4.516741, 4.194392], [5.660779, -0.019656, 6.349385], [3.007817, 2.841844, 6.349385], [0.0, -0.0, -0.0], [2.8615, 2.8615, 0.0], [0.0, -0.013104, 4.232924], [2.8615, 2.848396, 4.232924], [2.874805, -0.006552, 2.116462], [0.10234, 2.854948, 2.116462], [2.848195, -0.019656, 6.349385], [-0.10234, 2.841844, 6.349385]]}}, {"material": "SrSnO₃", "is_an_ordered_model_of_an_alloy": false, "strains_along_the_cell_vectors_in_the_plane_percent": [0.0, 0.0], "principal_strains_in_the_plane_percent": [0.0, 0.0], "strain_along_the_growth_percent": -0.06, "mean_bonds_A": {"Sn–O": 2.06}, "mean_B_O_B_angles_degrees": {"in the plane": 158.3, "across the plane": 158.1}, "electronic_permittivity_r2scan": 3.98, "share_of_exact_exchange": 0.251, "orbitals_of_the_edges_r2scan": {"valence": {"O 2p": 0.992, "Sr 4p": 0.006}, "conduction": {"O 2s": 0.236, "O 2p": 0.208, "Sn 5s": 0.456, "Sr 4s": 0.007, "Sr 5s": 0.092}}, "gap_eV": {"r²SCAN": 2.631, "HSE06": 3.542, "dielectric-dependent hybrid": 4.276, "that hybrid with spin–orbit coupling": 4.281}, "structure_before_relaxing_A": {"symbols": ["O", "O", "O", "O", "O", "O", "O", "O", "O", "O", "O", "O", "Sn", "Sn", "Sn", "Sn", "Sr", "Sr", "Sr", "Sr"], "cell": [[5.723, 0.0, 0.0], [0.0, 5.723, 0.0], [0.0, 0.0, 8.094]], "positions": [[1.287675, 1.573825, -0.202339], [4.149175, 1.287675, 0.202339], [1.573825, 4.435325, -0.202339], [4.435325, 4.149175, 0.202339], [0.286166, 0.0, 2.0235], [2.575334, 2.8615, 2.0235], [1.287675, 1.573825, 4.249339], [4.149175, 1.287675, 3.844661], [1.573825, 4.435325, 4.249339], [4.435325, 4.149175, 3.844661], [-0.286166, 0.0, 6.0705], [3.147666, 2.8615, 6.0705], [0.0, 0.0, 0.0], [2.8615, 2.8615, 0.0], [0.0, 0.0, 4.047], [2.8615, 2.8615, 4.047], [2.8615, 0.0, 2.0235], [0.0, 2.8615, 2.0235], [2.8615, 0.0, 6.0705], [0.0, 2.8615, 6.0705]]}, "structure_after_relaxing_A": {"symbols": ["O", "O", "O", "O", "O", "O", "O", "O", "O", "O", "O", "O", "Sn", "Sn", "Sn", "Sn", "Sr", "Sr", "Sr", "Sr"], "cell": [[5.723, 0.0, 0.0], [0.0, 5.723, 0.0], [0.0, 0.0, 8.089537]], "positions": [[1.243903, 1.615774, 7.803698], [4.105403, 1.245726, 0.285839], [1.617597, 4.477274, 7.803698], [4.479097, 4.107226, 0.285839], [0.38416, 0.076092, 2.022384], [2.47734, 2.937592, 2.022384], [1.243903, 1.615774, 4.330608], [4.105403, 1.245726, 3.758929], [1.617597, 4.477274, 4.330608], [4.479097, 4.107226, 3.758929], [5.33884, -0.076092, 6.067153], [3.24566, 2.785408, 6.067153], [0.0, 0.0, -0.0], [2.8615, 2.8615, -0.0], [-0.0, 0.0, 4.044769], [2.8615, 2.8615, 4.044769], [2.892675, -0.151391, 2.022384], [-0.031175, 2.710109, 2.022384], [2.830325, 0.151391, 6.067153], [0.031175, 3.012891, 6.067153]]}}], "superlattice": {"thicknesses_A": {"Ba₀.₅Pb₀.₅HfO₃": 23.3, "SrSnO₃": 26.3}, "atoms_held": [1, 3, 6, 8, 11, 14, 17, 20, 23, 26, 29, 31, 34, 36, 39, 42, 45, 48, 51, 53, 56, 59, 63, 66, 70, 73, 76, 79, 82, 85, 89, 92, 95, 98, 102, 105, 108, 111, 115, 118], "structure_before_relaxing_A": {"symbols": ["O", "O", "O", "O", "O", "O", "O", "O", "O", "O", "O", "O", "O", "O", "O", "O", "O", "O", "O", "O", "O", "O", "O", "O", "O", "O", "O", "O", "O", "O", "O", "O", "O", "Hf", "Hf", "Hf", "Hf", "Hf", "Hf", "Hf", "Hf", "Hf", "Hf", "Hf", "Ba", "Ba", "Ba", "Pb", "Pb", "Pb", "Ba", "Ba", "Pb", "Pb", "Pb", "O", "O", "O", "O", "O", "O", "O", "O", "O", "O", "O", "O", "O", "O", "O", "O", "O", "O", "O", "O", "O", "O", "O", "O", "O", "O", "O", "O", "O", "O", "O", "O", "O", "O", "O", "O", "O", "O", "O", "Sn", "Sn", "Sn", "Sn", "Sn", "Sn", "Sn", "Sn", "Sn", "Sn", "Sn", "Sn", "Sn", "Sr", "Sr", "Sr", "Sr", "Sr", "Sr", "Sr", "Sr", "Sr", "Sr", "Sr", "Sr", "Sr"], "cell": [[5.723, 0.0, 0.0], [0.0, 5.723, 0.0], [0.0, -0.072072, 49.572074]], "positions": [[1.185531, 1.605154, 49.515646], [1.185531, 1.651018, 8.409419], [1.185531, 1.62481, 16.875266], [4.053193, 1.166947, 8.504379], [4.053193, 1.140739, 16.970226], [1.669807, 4.457773, 49.533542], [1.669807, 4.503637, 8.427315], [1.669807, 4.477429, 16.893162], [4.537469, 4.019566, 8.522275], [4.537469, 3.993358, 16.988122], [0.062221, 5.716448, 2.116462], [0.062221, 5.69024, 10.582309], [0.062221, 5.664032, 19.048156], [2.715183, 2.854948, 2.116462], [2.715183, 2.82874, 10.582309], [2.715183, 2.802532, 19.048156], [1.669807, 1.180051, 4.271455], [1.669807, 1.153843, 12.737302], [1.669807, 1.127635, 21.203149], [4.537469, 1.664122, 4.176496], [4.537469, 1.637914, 12.642343], [4.537469, 1.611706, 21.10819], [1.185531, 4.03267, 4.289352], [1.185531, 4.006462, 12.755199], [1.185531, 3.980254, 21.221046], [4.053193, 4.516741, 4.194392], [4.053193, 4.490533, 12.660239], [4.053193, 4.464325, 21.126086], [5.660779, 5.703344, 6.349385], [5.660779, 5.677136, 14.815232], [3.007817, 2.841844, 6.349385], [3.007817, 2.815636, 14.815232], [3.007817, 2.789428, 23.281079], [0.0, -0.0, -0.0], [0.0, 5.696792, 8.465847], [0.0, 5.670584, 16.931694], [2.8615, 2.835292, 8.465847], [2.8615, 2.809084, 16.931694], [0.0, 5.709896, 4.232924], [0.0, 5.683688, 12.698771], [0.0, 5.65748, 21.164618], [2.8615, 2.848396, 4.232924], [2.8615, 2.822188, 12.698771], [2.8615, 2.79598, 21.164618], [2.874805, 5.716448, 2.116462], [2.874805, 5.69024, 10.582309], [2.874805, 5.664032, 19.048156], [0.10234, 2.854948, 2.116462], [0.10234, 2.82874, 10.582309], [0.10234, 2.802532, 19.048156], [2.848195, 5.703344, 6.349385], [2.848195, 5.677136, 14.815232], [5.62066, 2.841844, 6.349385], [5.62066, 2.815636, 14.815232], [5.62066, 2.789428, 23.281079], [1.243903, 1.543702, 25.017624], [1.243903, 1.543702, 33.107161], [1.243903, 1.543702, 41.196698], [4.105403, 1.173654, 25.589302], [4.105403, 1.173654, 33.678839], [4.105403, 1.173654, 41.768376], [4.105403, 1.245726, 0.285839], [1.617597, 4.405202, 25.017624], [1.617597, 4.405202, 33.107161], [1.617597, 4.405202, 41.196698], [4.479097, 4.035154, 25.589302], [4.479097, 4.035154, 33.678839], [4.479097, 4.035154, 41.768376], [4.479097, 4.107226, 0.285839], [0.38416, 0.00402, 27.325847], [0.38416, 0.00402, 35.415384], [0.38416, 0.00402, 43.504921], [2.47734, 2.86552, 27.325847], [2.47734, 2.86552, 35.415384], [2.47734, 2.86552, 43.504921], [1.243903, 1.543702, 29.634071], [1.243903, 1.543702, 37.723608], [1.243903, 1.543702, 45.813145], [4.105403, 1.173654, 29.062392], [4.105403, 1.173654, 37.151929], [4.105403, 1.173654, 45.241466], [1.617597, 4.405202, 29.634071], [1.617597, 4.405202, 37.723608], [1.617597, 4.405202, 45.813145], [4.479097, 4.035154, 29.062392], [4.479097, 4.035154, 37.151929], [4.479097, 4.035154, 45.241466], [5.33884, 5.574836, 23.281079], [5.33884, 5.574836, 31.370616], [5.33884, 5.574836, 39.460153], [5.33884, 5.574836, 47.54969], [3.24566, 2.713336, 31.370616], [3.24566, 2.713336, 39.460153], [3.24566, 2.713336, 47.54969], [0.0, 5.650928, 25.303463], [0.0, 5.650928, 33.393], [0.0, 5.650928, 41.482537], [2.8615, 2.789428, 25.303463], [2.8615, 2.789428, 33.393], [2.8615, 2.789428, 41.482537], [2.8615, 2.8615, -0.0], [0.0, 5.650928, 29.348232], [0.0, 5.650928, 37.437769], [0.0, 5.650928, 45.527306], [2.8615, 2.789428, 29.348232], [2.8615, 2.789428, 37.437769], [2.8615, 2.789428, 45.527306], [2.892675, 5.499537, 27.325847], [2.892675, 5.499537, 35.415384], [2.892675, 5.499537, 43.504921], [5.691825, 2.638037, 27.325847], [5.691825, 2.638037, 35.415384], [5.691825, 2.638037, 43.504921], [2.830325, 0.079319, 23.281079], [2.830325, 0.079319, 31.370616], [2.830325, 0.079319, 39.460153], [2.830325, 0.079319, 47.54969], [0.031175, 2.940819, 31.370616], [0.031175, 2.940819, 39.460153], [0.031175, 2.940819, 47.54969]]}, "structure_after_relaxing_A": {"symbols": ["O", "O", "O", "O", "O", "O", "O", "O", "O", "O", "O", "O", "O", "O", "O", "O", "O", "O", "O", "O", "O", "O", "O", "O", "O", "O", "O", "O", "O", "O", "O", "O", "O", "Hf", "Hf", "Hf", "Hf", "Hf", "Hf", "Hf", "Hf", "Hf", "Hf", "Hf", "Ba", "Ba", "Ba", "Pb", "Pb", "Pb", "Ba", "Ba", "Pb", "Pb", "Pb", "O", "O", "O", "O", "O", "O", "O", "O", "O", "O", "O", "O", "O", "O", "O", "O", "O", "O", "O", "O", "O", "O", "O", "O", "O", "O", "O", "O", "O", "O", "O", "O", "O", "O", "O", "O", "O", "O", "O", "Sn", "Sn", "Sn", "Sn", "Sn", "Sn", "Sn", "Sn", "Sn", "Sn", "Sn", "Sn", "Sn", "Sr", "Sr", "Sr", "Sr", "Sr", "Sr", "Sr", "Sr", "Sr", "Sr", "Sr", "Sr", "Sr"], "cell": [[5.723, 0.0, 0.0], [0.0, 5.723, 0.0], [0.0, -0.072072, 49.572074]], "positions": [[1.294902, 1.542381, 49.408947], [1.185531, 1.651018, 8.409419], [1.199844, 1.611549, 16.874717], [4.053193, 1.166947, 8.504379], [4.061813, 1.148973, 16.992185], [1.633198, 4.409867, 49.366975], [1.669807, 4.503637, 8.427315], [1.666621, 4.47455, 16.877428], [4.537469, 4.019566, 8.522275], [4.534991, 3.997579, 16.969416], [0.146167, 5.609695, 2.132981], [0.062221, 5.69024, 10.582309], [0.07743, 5.547017, 19.054614], [2.624949, 2.909308, 2.117377], [2.715183, 2.82874, 10.582309], [2.688639, 2.834271, 19.054792], [1.670289, 1.180352, 4.283311], [1.669807, 1.153843, 12.737302], [1.685764, 1.112452, 21.303329], [4.512614, 1.645141, 4.123373], [4.537469, 1.637914, 12.642343], [4.550968, 1.635354, 20.964426], [1.181134, 4.034239, 4.364069], [1.185531, 4.006462, 12.755199], [1.187745, 3.993996, 21.266644], [4.066506, 4.503861, 4.172658], [4.053193, 4.490533, 12.660239], [4.008392, 4.51058, 21.168027], [5.647734, 5.784729, 6.35193], [5.660779, 5.677136, 14.815232], [3.019909, 2.826379, 6.345261], [3.007817, 2.815636, 14.815232], [3.116965, 2.704458, 23.249059], [0.004504, 0.03573, 0.019202], [0.0, 5.696792, 8.465847], [0.001086, 5.679717, 16.929542], [2.8615, 2.835292, 8.465847], [2.857911, 2.815809, 16.934938], [0.006699, 5.720076, 4.237372], [0.0, 5.683688, 12.698771], [-0.011987, 5.670788, 21.169966], [2.849682, 2.852494, 4.230544], [2.8615, 2.822188, 12.698771], [2.873678, 2.806409, 21.168841], [2.881328, 5.736464, 2.100889], [2.874805, 5.69024, 10.582309], [2.86883, 5.689931, 19.064404], [0.064643, 2.991694, 2.15316], [0.10234, 2.82874, 10.582309], [0.091436, 2.914048, 19.034033], [2.850585, 5.691279, 6.344949], [2.848195, 5.677136, 14.815232], [5.623282, 2.771282, 6.362954], [5.62066, 2.815636, 14.815232], [5.683721, 2.74339, 23.241959], [1.198141, 1.577451, 25.094353], [1.243903, 1.543702, 33.107161], [1.245117, 1.544777, 41.194088], [4.070259, 1.127296, 25.535129], [4.105403, 1.173654, 33.678839], [4.106248, 1.172518, 41.766349], [4.122221, 1.271742, 0.146405], [1.675228, 4.45212, 25.059172], [1.617597, 4.405202, 33.107161], [1.620285, 4.406134, 41.197242], [4.501845, 3.997231, 25.501121], [4.479097, 4.035154, 33.678839], [4.483116, 4.034047, 41.76812], [4.503388, 4.099884, 0.202504], [0.350918, -0.023259, 27.317514], [0.38416, 0.00402, 35.415384], [0.384433, 0.009541, 43.501561], [2.505356, 2.864209, 27.318948], [2.47734, 2.86552, 35.415384], [2.485497, 2.862515, 43.503834], [1.237249, 1.542761, 29.612018], [1.243903, 1.543702, 37.723608], [1.239227, 1.555707, 45.809699], [4.097942, 1.161487, 29.06223], [4.105403, 1.173654, 37.151929], [4.099585, 1.162446, 45.262775], [1.62165, 4.404893, 29.625017], [1.617597, 4.405202, 37.723608], [1.636531, 4.419861, 45.795697], [4.485554, 4.020367, 29.066192], [4.479097, 4.035154, 37.151929], [4.49357, 4.027147, 45.255158], [5.478212, 5.74249, 23.246768], [5.341414, 5.574099, 31.368873], [5.33884, 5.574836, 39.460153], [5.420272, 5.590897, 47.547942], [3.241062, 2.708187, 31.368867], [3.24566, 2.713336, 39.460153], [3.21207, 2.744196, 47.546259], [0.007477, 5.626324, 25.286929], [0.0, 5.650928, 33.393], [0.001784, 5.651667, 41.481175], [2.849212, 2.772149, 25.289995], [2.8615, 2.789428, 33.393], [2.863895, 2.789462, 41.482456], [2.886887, 2.889992, 0.023424], [-0.005212, 5.643183, 29.344963], [0.0, 5.650928, 37.437769], [0.010827, 5.648831, 45.522334], [2.863272, 2.784627, 29.345459], [2.8615, 2.789428, 37.437769], [2.863354, 2.79063, 45.527649], [2.878836, 5.49562, 27.318875], [2.892675, 5.499537, 35.415384], [2.896421, 5.499362, 43.507263], [5.693496, 2.627213, 27.309714], [5.691825, 2.638037, 35.415384], [5.696537, 2.638256, 43.50845], [2.880731, -0.032247, 23.252037], [2.829568, 0.076836, 31.369114], [2.830325, 0.079319, 39.460153], [2.862848, 0.069493, 47.540194], [0.031089, 2.936641, 31.366654], [0.031175, 2.940819, 39.460153], [0.031356, 2.924962, 47.573994]]}}, "run_times": ["r²SCAN relaxation of a strained layer in the DFT code, 4 runs (20 atoms): 24 to 99 s each on 16 vCPUs (AMD EPYC, Intel Xeon).", "r²SCAN bands and permittivity of a strained layer in the DFT code, 2 runs (20 atoms): 63 to 239 s each on 16 vCPUs (AMD EPYC, Intel Xeon).", "r²SCAN, HSE06, dielectric-dependent hybrid and spin–orbit levels of a strained layer in the DFT code, 2 runs (20 atoms): 184 to 384 s each on 16 vCPUs (Intel Xeon).", "r²SCAN relaxation of the superlattice (120 atoms): 402 s on 16 vCPUs (Intel Xeon)."]}